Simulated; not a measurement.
{"material": "Pm-3m NiAl(110) on P6₃/mmc TiSe(10-10)", "family": "joints between two conductors", "design": {"substrate": "TiSe", "film": "NiAl", "fit": 1}, "method": "One abrupt interface between two stoichiometric slabs in vacuum, at 0 K, with the film strained to the substrate. Indices are on the axes of each space group's standard setting. Each crystal was relaxed beforehand in r²SCAN+rVV10 in VASP. The learned potential PET-MAD ranked its faces and endings, and with D3 chose the arrangement, and but for magnetic metals and some other magnets set the film's thinning and inner displacements and each slab's far face, which DFT holds as they are. r²SCAN+rVV10 in our DFT code (PAW, 480 eV, dipole correction) relaxed up to 6 Å on each side of the interface, and the same atoms of each slab alone, for up to three pairs of endings. The values are those of the pair with the highest work of separation less the cost of its two cuts, which is the potential's less what the bare slabs gain in DFT.", "check_against_measurements": {"summary": "The works were compared with published values for 30 pairs. The 6 pairs of solid elements, whose values rest on estimated surface energies, were 0.27 J/m² off (root mean square), but the 24 of a metal on a carbide, nitride or boride, mostly measured as liquid drops and then raised by 28% (the median by which the solid metals' calculated surface energies exceed their liquids' measured surface tensions), were 1.3 J/m² too high on average, and their differences hardly beat predicting none (1.15 against 1.26 J/m²). The work functions of 41 faces, nearly all of elements, were 0.31 eV off, and 0.11 eV too low on average. Works between other compounds, and the distance, are unchecked. About a fifth of the library was added after this comparison: most of its magnets, ordered alloys and semimetals, every crystal of over 24 atoms, and those with Pr, Nd or a noble gas.", "properties": {"work of separation": {"bar": "missed, with an error in a change of 1.18 J/m², against a bar of 0.45 and 1.44 for predicting no change", "least_change_taken_as_resolved": "1.45 J/m²"}, "contact potential": {"bar": "missed, with an error in a change of 0.41 eV, against a bar of 0.30 and 0.82 for predicting no change", "least_change_taken_as_resolved": "0.45 eV"}}}, "warnings": ["Nothing tests how far the two crystals would react in time, or whether this interface could be grown. Other faces, endings or oxygen contents can give very different values."], "caution": "Some of these results are doubtful; see the notes after them.", "substrate": {"formula": "TiSe", "space_group": "P6_3/mmc", "lattice_lengths_A": [3.415, 3.415, 6.753], "face": "(10-10)", "cells_in_the_ending": 1, "outer_planes_before_relaxing": "Se, Ti₂ at 1.0 Å, Se at 2.0 Å, Se at 3.0 Å", "on_the_relaxed_bare_face": "each element's outermost atom lies at a depth of 0.0 Å for Se and 1.3 Å for Ti", "bare_work_function_eV": 3.95}, "film": {"formula": "NiAl", "space_group": "Pm-3m", "lattice_lengths_A": [2.857, 2.857, 2.857], "face": "(110)", "cells_in_the_ending": 1, "outer_planes_before_relaxing": "NiAl, NiAl at 2.0 Å", "on_the_relaxed_bare_face": "each element's outermost atom lies at a depth of 0.0 Å for Al and 0.2 Å for Ni", "note": "The lattice lengths are the unstrained crystal's, and the bare levels the strained film's.", "bare_work_function_eV": 4.88}, "fit": "6 cells of NiAl(110) on 3 of TiSe(10-10), with [1-12] along [0001], in 69.2 Å² and 120 atoms; the film is strained by +3.5% and −3.5% in the plane and +0.5% along its normal", "values": {"work_of_separation_J_per_m2": 1.41, "shortest_distance_across_A": 2.35, "contact_potential_eV": 0.93}, "standard_errors": {}, "definitions": {"work_of_separation_J_per_m2": "The energy to part the interface into two relaxed slabs, with the film still strained.", "shortest_distance_across_A": "The shortest distance between an atom of the substrate and one of the film.", "contact_potential_eV": "The film's work function less the substrate's, on the bare faces that join."}, "search": ["the learned potential PET-MAD, with D3's dispersion, relaxed 32 placings, and has a work of separation of 1.54 J/m² for this one", "TiSe ends, before relaxing and in one cell of its face, in Se, Ti₂ at 1.0 Å, Se at 2.0 Å, Se at 3.0 Å", "NiAl ends, before relaxing and in one cell of its face, in NiAl, NiAl at 2.0 Å"], "other_endings": [], "bonding": "shortest distance across 2.35 Å (Ni–Se, the film's atom first); contacts within 1.17 times their covalent radii and 0.7 Å of both atoms' shortest: Ni–Se 5.8 per nm² at 2.35–2.39 Å, Al–Se 2.9 per nm² at 2.49–2.50 Å, Ni–Ti 11.6 per nm² at 2.72–3.14 Å, Al–Ti 11.6 per nm² at 2.88–3.07 Å", "structure": {"cell_A": [[0.0, 6.753, 0.0], [-10.244, 0.0, 0.0], [0.0, 0.0, 35.84]], "symbols": "Se Ti Ti Se Se Ti Ti Se Se Ti Ti Se Se Ti Ti Se Se Ti Ti Se Se Ti Ti Se Se Ti Ti Se Se Ti Ti Se Se Ti Ti Se Se Ti Ti Se Se Ti Ti Se Se Ti Ti Se Ni Al Ni Al Ni Al Ni Al Ni Al Ni Al Ni Al Ni Al Ni Al Ni Al Ni Al Ni Al Ni Al Ni Al Ni Al Ni Al Ni Al Ni Al Ni Al Ni Al Ni Al Ni Al Ni Al Ni Al Ni Al Ni Al Ni Al Ni Al Ni Al Ni Al Ni Al Ni Al Ni Al Ni Al Ni Al Ni Al", "substrate_atoms": 48, "positions_from_the_learned_potential_A": [[-6.83, 1.69, 6.57], [-5.12, 0.2, 7.85], [-5.12, 3.18, 7.85], [-3.42, 5.07, 8.43], [-5.13, 1.69, 9.76], [-3.42, 6.71, 10.55], [-3.42, 3.42, 10.55], [-5.12, 5.07, 11.56], [-6.83, 1.69, 12.55], [-5.15, 0.01, 13.54], [-5.08, 3.38, 13.52], [-3.4, 5.12, 14.53], [-5.11, 1.73, 15.49], [-6.7, 0.07, 16.5], [-6.96, 3.31, 16.51], [-5.15, 4.88, 17.2], [-3.42, 1.69, 6.57], [-1.71, 0.2, 7.85], [-1.71, 3.18, 7.85], [-0.0, 5.07, 8.43], [-1.71, 1.69, 9.76], [-0.0, 6.71, 10.55], [-0.0, 3.42, 10.55], [-1.71, 5.07, 11.56], [-3.41, 1.66, 12.56], [-1.64, 6.75, 13.53], [-1.78, 3.38, 13.53], [-0.01, 5.0, 14.52], [-1.7, 1.69, 15.51], [-3.46, 0.08, 16.65], [-3.35, 3.34, 16.38], [-1.7, 5.07, 17.37], [-0.0, 1.69, 6.57], [-8.54, 0.2, 7.85], [-8.54, 3.18, 7.85], [-6.83, 5.07, 8.43], [-8.54, 1.69, 9.76], [-6.83, 6.71, 10.55], [-6.83, 3.42, 10.55], [-8.54, 5.07, 11.56], [-0.0, 1.72, 12.56], [-8.58, 6.75, 13.52], [-8.5, 3.36, 13.53], [-6.83, 5.07, 14.5], [-8.55, 1.66, 15.49], [-0.06, 0.04, 16.37], [-10.19, 3.3, 16.65], [-8.5, 5.26, 17.2], [-7.68, 2.82, 29.14], [-10.24, 2.82, 29.27], [-9.39, 1.69, 27.15], [-8.53, 3.94, 27.2], [-7.68, 2.82, 25.18], [-10.24, 2.82, 25.17], [-9.39, 1.68, 23.14], [-8.52, 3.94, 23.14], [-7.6, 2.79, 21.14], [-10.21, 2.78, 21.12], [-9.52, 1.7, 18.81], [-8.53, 3.82, 19.2], [-2.56, 2.82, 29.14], [-5.12, 2.82, 29.27], [-4.27, 1.69, 27.15], [-3.41, 3.94, 27.2], [-2.56, 2.82, 25.18], [-5.12, 2.82, 25.17], [-4.26, 1.7, 23.14], [-3.41, 3.94, 23.14], [-2.48, 2.8, 21.16], [-5.08, 2.78, 21.09], [-4.12, 1.69, 18.81], [-3.4, 3.9, 19.24], [-9.39, 5.07, 29.14], [-1.7, 5.07, 29.27], [-0.85, 3.94, 27.15], [-10.24, 6.19, 27.2], [-9.39, 5.07, 25.18], [-1.71, 5.07, 25.17], [-0.83, 3.94, 23.16], [-10.24, 6.2, 23.14], [-9.36, 5.06, 21.11], [-1.71, 5.07, 21.19], [-0.81, 3.91, 19.23], [-0.01, 6.25, 19.24], [-4.26, 5.07, 29.14], [-6.83, 5.07, 29.27], [-5.97, 3.94, 27.15], [-5.12, 6.19, 27.2], [-4.27, 5.07, 25.18], [-6.83, 5.07, 25.17], [-5.96, 3.94, 23.15], [-5.13, 6.2, 23.15], [-4.29, 5.08, 21.11], [-6.83, 5.07, 21.14], [-5.95, 3.92, 19.17], [-5.13, 6.32, 19.2], [-0.85, 0.57, 29.14], [-3.41, 0.57, 29.27], [-2.56, 6.19, 27.15], [-1.71, 1.69, 27.2], [-0.85, 0.57, 25.18], [-3.41, 0.57, 25.17], [-2.58, 6.2, 23.16], [-1.7, 1.69, 23.18], [-0.93, 0.59, 21.16], [-3.44, 0.61, 21.13], [-2.6, 6.24, 19.23], [-1.7, 1.7, 18.91], [-5.97, 0.57, 29.14], [-8.53, 0.57, 29.27], [-7.68, 6.19, 27.15], [-6.83, 1.69, 27.2], [-5.97, 0.57, 25.18], [-8.53, 0.57, 25.17], [-7.7, 6.19, 23.14], [-6.83, 1.69, 23.17], [-6.05, 0.59, 21.14], [-8.57, 0.61, 21.09], [-7.7, 6.22, 19.17], [-6.83, 1.7, 18.95]], "relaxed_positions_A": [[-6.83, 1.69, 6.57], [-5.12, 0.2, 7.85], [-5.12, 3.18, 7.85], [-3.42, 5.07, 8.43], [-5.13, 1.69, 9.76], [-3.42, 6.71, 10.55], [-3.42, 3.42, 10.55], [-5.12, 5.07, 11.56], [-6.83, 1.69, 12.57], [-5.16, 0.02, 13.6], [-5.08, 3.39, 13.52], [-3.41, 5.11, 14.53], [-5.12, 1.77, 15.52], [-6.59, 0.09, 16.62], [-7.07, 3.29, 16.63], [-5.15, 4.82, 17.26], [-3.42, 1.69, 6.57], [-1.71, 0.2, 7.85], [-1.71, 3.18, 7.85], [-0.0, 5.07, 8.43], [-1.71, 1.69, 9.76], [-0.0, 6.71, 10.55], [-0.0, 3.42, 10.55], [-1.71, 5.07, 11.56], [-3.41, 1.65, 12.57], [-1.61, 6.76, 13.6], [-1.8, 3.37, 13.59], [-0.0, 5.01, 14.53], [-1.71, 1.69, 15.55], [-3.53, 0.1, 16.71], [-3.3, 3.36, 16.4], [-1.7, 5.08, 17.38], [-0.0, 1.69, 6.57], [-8.54, 0.2, 7.85], [-8.54, 3.18, 7.85], [-6.83, 5.07, 8.43], [-8.54, 1.69, 9.76], [-6.83, 6.71, 10.55], [-6.83, 3.42, 10.55], [-8.54, 5.07, 11.56], [-0.01, 1.72, 12.57], [-8.59, 6.74, 13.53], [-8.5, 3.36, 13.58], [-6.83, 5.06, 14.52], [-8.53, 1.61, 15.52], [-0.11, 0.02, 16.37], [-10.13, 3.28, 16.72], [-8.5, 5.31, 17.26], [-7.68, 2.82, 29.23], [-10.24, 2.82, 29.37], [-9.39, 1.69, 27.25], [-8.54, 3.95, 27.3], [-7.68, 2.82, 25.27], [-10.24, 2.82, 25.26], [-9.4, 1.69, 23.22], [-8.53, 3.93, 23.23], [-7.6, 2.8, 21.23], [-10.21, 2.79, 21.18], [-9.54, 1.73, 18.87], [-8.53, 3.83, 19.27], [-2.56, 2.82, 29.23], [-5.12, 2.82, 29.37], [-4.27, 1.69, 27.25], [-3.41, 3.95, 27.3], [-2.56, 2.82, 25.27], [-5.12, 2.82, 25.26], [-4.26, 1.7, 23.22], [-3.41, 3.94, 23.22], [-2.48, 2.79, 21.21], [-5.09, 2.77, 21.17], [-4.12, 1.65, 18.88], [-3.42, 3.88, 19.3], [-9.39, 5.07, 29.23], [-1.71, 5.07, 29.37], [-0.85, 3.95, 27.25], [-10.24, 6.2, 27.3], [-9.39, 5.07, 25.27], [-1.71, 5.07, 25.26], [-0.84, 3.94, 23.23], [-10.25, 6.2, 23.22], [-9.36, 5.07, 21.18], [-1.71, 5.07, 21.25], [-0.85, 3.92, 19.28], [0.01, 6.26, 19.3], [-4.27, 5.07, 29.23], [-6.83, 5.07, 29.37], [-5.97, 3.95, 27.25], [-5.12, 6.2, 27.3], [-4.27, 5.07, 25.27], [-6.83, 5.07, 25.26], [-5.95, 3.95, 23.23], [-5.13, 6.21, 23.23], [-4.3, 5.08, 21.18], [-6.83, 5.07, 21.22], [-5.97, 3.92, 19.26], [-5.13, 6.31, 19.26], [-0.85, 0.57, 29.23], [-3.41, 0.57, 29.37], [-2.56, 6.2, 27.25], [-1.71, 1.7, 27.3], [-0.85, 0.57, 25.27], [-3.41, 0.57, 25.26], [-2.58, 6.2, 23.23], [-1.71, 1.69, 23.26], [-0.94, 0.59, 21.21], [-3.45, 0.6, 21.18], [-2.57, 6.22, 19.29], [-1.71, 1.69, 18.97], [-5.97, 0.57, 29.23], [-8.54, 0.57, 29.37], [-7.68, 6.2, 27.25], [-6.83, 1.7, 27.3], [-5.98, 0.57, 25.27], [-8.54, 0.57, 25.26], [-7.71, 6.19, 23.23], [-6.83, 1.69, 23.26], [-6.06, 0.59, 21.22], [-8.57, 0.61, 21.16], [-7.69, 6.22, 19.26], [-6.83, 1.69, 19.01]], "largest_force_eV_per_A": 0.069}, "notes_on_the_results": {"warnings": ["The calculated cell of TiSe differs in shape from its measured one by over 5%, so the fit and the strains may not be the real crystal's."]}, "run_times": ["structure search with the learned potential PET-MAD and D3 (120 atoms): 132 s on 16 vCPUs (AMD EPYC).", "r²SCAN+rVV10 relaxation of a slab in our DFT code, 3 runs (48 to 120 atoms): 128 to 523 s each on 16 vCPUs (Intel Xeon).", "r²SCAN+rVV10 single point of a slab in our DFT code, 3 runs (48 to 120 atoms): 81 to 331 s each on 16 vCPUs (Intel Xeon)."]}